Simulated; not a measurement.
{"formula": "SrAl2", "space_group": "Imma", "property": "surface energy and work function", "of": {"face": "(1 1 0)", "termination": "Al, with Sr at 0.74 Å beneath it as cut"}, "method": {"name": "r²SCAN on a slab", "program": "our DFT code", "known_error": "In our r²SCAN tests, work functions were 0.2 eV too low on average and up to 0.7 (37 faces of 16 crystals), and five elements' mean surface energies within 21% of measurement; compounds' are untested."}, "notes": ["The surface stress is rough: in our test on one face of a metal, it went from 0.8 to 1.9 N/m with the mesh and the thickness.", "The cut breaks 27.3 Sr–Al (3.26 to 3.60 Å), 8.2 Al–Al (2.77 to 2.78 Å) and 2.7 Sr–Sr (3.96 Å) bonds per nm², for the two new faces together.", "The slab is bare and stoichiometric. A learned potential (PET-OMat) chose its cut and starting positions, from which r²SCAN relaxed it. A reconstruction may have been missed, and no other thickness was tried."], "caution": "The crystal's structure or ground state is in some doubt; see the notes after the results.", "values": {"surface_energy_J_per_m2": 1.04, "work_function_eV": 2.87, "tensile_surface_stress_averaged_over_directions_N_per_m": -0.3, "outer_atoms_move_out_from_slab_middle_A": {"Al": -0.54}}, "structure": {"cell": {"a": 4.805, "b": 7.934, "c": 7.906}, "sites": [["Sr", "4e", 0, 0.25, 0.0509], ["Al", "8h", 0, 0.0691, 0.6609]], "relaxed_in": "r²SCAN", "starting_structure": "a calculated one from the Materials Project", "slab": {"atoms": 24, "thickness_A": 16.4, "surface_cell": {"a": 6.09, "b": 6.09, "gamma": 99.1}}}, "ground_state": {"method": "r²SCAN", "program": "our DFT code", "energy_above_hull_meV_per_atom": 0, "magnetic_order": "none"}, "notes_on_the_results": {"notes": ["The remaining notes are on the crystal's structure and ground state.", "Only estimates put some other structures of this formula higher, so one may still be lower. They rest partly on a stored DFT result in VASP's r²SCAN, shifted by a fit to the scale of our DFT code's r²SCAN, and partly on a structure that a learned potential relaxed, and DFT didn't."]}, "run_times": {"this_property": ["The learned potential PET-OMat, first guess at the structure, which DFT may not use (6 atoms): 7 s on 4 vCPUs (Intel Xeon).", "The learned potential PET-OMat, screening and relaxations of candidate slabs, 3 runs (at most 112 atoms): from 37 s (1 face) to 86 s (12 faces) on 16 vCPUs, summing to 3.0 min.", "Our DFT code, r²SCAN relaxation in a fixed cell, 3 runs (cell with vacuum): from 13 s (18 atoms, 64 k-points, 4 steps) to 25 s (24 atoms, 36 k-points, 5 steps) on 16 vCPUs (AMD EPYC), summing to 55 s.", "Our DFT code, r²SCAN single point, 6 runs: from 7 s (6 atoms, 12×12×12 k-mesh) to 23 s (24 atoms, 81 k-points, cell with vacuum) on 16 vCPUs (AMD EPYC), summing to 77 s.", "Together these used 84 vCPU-minutes.", "These runs were for 3 cuts of its faces together."]}}